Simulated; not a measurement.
{"formula": "CsLaP4O12", "space_group": "P2_1", "property": "the gap and the moments in a hybrid functional", "method": {"name": "a hybrid functional, starting from the crystal as relaxed in r²SCAN", "program": "dft", "settings": {"hybrid": "B3LYP"}, "run_in": "B3LYP", "as_run": ["The DFT code calculated the crystal as relaxed in r²SCAN, with no atom moved, in B3LYP, which has 20% exact exchange at every range, with parameters fitted to molecules."], "in_general": "Bands and any moments are made self-consistent in the hybrid from the ground state's magnetic order, with atoms held and without spin–orbit coupling. The less a crystal screens, the more exact exchange it needs. In our tests against 125 nonmagnetic solids' measured gaps, HSE06 was mostly nearer where PBE0 gave under 5 eV, which averaged 0.5 too wide. PBE0 was nearer above. Beyond 6.5 eV both fell short. The DFT code gives the levels and the moments, and our own scripts find the band edges among them."}, "notes": ["The DFT code calculated the crystal as relaxed in r²SCAN, with no atom moved, in B3LYP, which has 20% exact exchange at every range, with parameters fitted to molecules."], "values": {"band_gap_by_B3LYP_in_eV": 7.44}, "structure": {"cell": {"a": 7.262, "b": 9.34, "c": 8.883, "beta": 99.41}, "sites": [["Cs", "2a", 0.173, 0.0025, 0.1777], ["La", "2a", 0.2968, 0.837, 0.6973], ["P", "2a", 0.1479, 0.4621, 0.5441], ["P", "2a", 0.1956, 0.41, 0.2278], ["P", "2a", 0.4158, 0.6111, 0.072], ["P", "2a", 0.4392, 0.2299, 0.6267], ["O", "2a", 0.0038, 0.8674, 0.8161], ["O", "2a", 0.0355, 0.8883, 0.4897], ["O", "2a", 0.1591, 0.5979, 0.6316], ["O", "2a", 0.2281, 0.4917, 0.3893], ["O", "2a", 0.2291, 0.5382, 0.1157], ["O", "2a", 0.2926, 0.3546, 0.6406], ["O", "2a", 0.3445, 0.2999, 0.2312], ["O", "2a", 0.3458, 0.0893, 0.5931], ["O", "2a", 0.3557, 0.6826, 0.924], ["O", "2a", 0.424, 0.783, 0.4676], ["O", "2a", 0.427, 0.0068, 0.9102], ["O", "2a", 0.4559, 0.7346, 0.1984]], "relaxed_in": "r²SCAN", "starting_structure": "a measured one from the Crystallography Open Database"}, "notes_on_the_results": {"notes": ["Band gap (B3LYP): 7.44 eV, direct, at Γ. The valence bands are as high at the zone-boundary point k = (0.5, 0, −0.5), to within 0.01 eV. r²SCAN's own gap is 6.07 eV, and direct, at a point near k = (0.16, 0.22, 0.4). Here k is in the reciprocal axes of the conventional cell."]}, "run_times": {"this_calculation": ["B3LYP single point with band energies (36 atoms, 12 k-points, bands at 9 k-points): 1.8 min on 16 vCPUs (AMD EPYC)."]}}